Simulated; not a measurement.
{"material": "amorphous Ti₀.₆Zn₀.₄O₁.₆ on SiGe", "family": "amorphous insulators on silicon, germanium and other cubic channels", "design": {"channel": "SiGe", "host": "Ti", "guest": "Zn", "share": 0.4, "nitrogen": 0}, "what": "one cell of amorphous Ti₀.₆Zn₀.₄O₁.₆", "formula": "Ti27Zn18O72", "method": "Quenched from the melt with the learned potential PET-MAD, which also gave the vibrations, and relaxed with its cell in r²SCAN (our DFT code). The gap with vibrations is from one snapshot, so its difference from the gap at rest is noisy. A gap is at Γ. It passes over one filled level for every 20 anions, and up to as many empty ones that are spread over fewer than ten atoms. The optical permittivity is from r²SCAN in VASP.", "check_against_measurements": {"summary": "This method failed its check, against internal photoemission from one group on 12 channels and photoemission from seven groups on silicon. Between channels, a change in the insulator's conduction edge over the channel's valence edge was 0.68 eV off (root mean square), where 0.5 was allowed and predicting no change gives 0.70. A change of insulator was 0.69 eV off for electrons, against 0.64, and 0.87 for holes, against 0.92. Without silica, both were about twice as far off as predicting no change. Against internal photoemission, the conduction edges of insulators other than silica lay 0.5 eV too low on silicon, on average, and 0.5 eV too high on germanium. Barriers for holes were 0.7 eV too high on average, and Al₂O₃'s and HfO₂'s on silicon 0.9 to 2.3 eV too high. Nine of the alloy channels weren't compared, SiGe among them. The channel's gap, which the barrier for electrons subtracts, is unchecked, as are the density, the permittivity and the bonds.", "properties": {}}, "caveats": ["By our own rule, a cell is partly crystallised if its cations' strongest Bragg peak is over half a perfect crystal's. Glassy ones have 0.15 to 0.4 of it, and some lie between.", "The hybrid's gaps of these glasses can miss those of real films by about 2 eV either way. Silica's is 9.9 eV against a measured 8.9 (Afanas'ev and Stesmans, 2000)."], "quench_ps": 15.3, "partly_crystallised": false, "density_g_cm3": 4.221, "optical_permittivity_zz": 4.634, "gap_ev": {"r2scan": 3.303, "hse06": 4.609, "dielectric_dependent_pbe0": 5.033, "dielectric_dependent_pbe0_with_vibrations": 4.696}, "cations": {"Ti": {"anions_around": 5.333, "median_bond_angstrom": 1.916}, "Zn": {"anions_around": 4.278, "median_bond_angstrom": 1.98}}, "largest_force_left_ev_angstrom": 0.031, "structure_from_learned_potential": {"lattice_angstrom": [[11.231, 0.0, 0.0], [0.0, 11.231, 0.0], [0.0, 0.0, 11.231]], "sites_fractional": [["O", 0.6589, 0.2239, 0.816], ["O", 0.4601, 0.6492, 0.8281], ["O", 0.2978, 0.5936, 0.2834], ["O", 0.65, 0.4798, 0.8094], ["Ti", 0.4411, 0.6675, 0.3017], ["Ti", 0.3454, 0.0216, 0.9324], ["Ti", 0.4614, 0.5011, 0.7527], ["Ti", 0.403, 0.8573, 0.4859], ["O", 0.0828, 0.2188, 0.6803], ["O", 0.8879, 0.5897, 0.9373], ["O", 0.4311, 0.7013, 0.4606], ["Ti", 0.8047, 0.7401, 0.6333], ["Zn", 0.2165, 0.1089, 0.2192], ["O", 0.171, 0.4603, 0.0667], ["Ti", 0.6151, 0.3531, 0.9231], ["Zn", 0.2968, 0.7377, 0.901], ["Ti", 0.5765, 0.9489, 0.2766], ["O", 0.8875, 0.9606, 0.2463], ["O", 0.8202, 0.6818, 0.4684], ["Ti", 0.0788, 0.0824, 0.776], ["O", 0.0091, 0.8063, 0.3748], ["Ti", 0.779, 0.3344, 0.1276], ["O", 0.6801, 0.8195, 0.2967], ["Ti", 0.5568, 0.43, 0.4464], ["O", 0.166, 0.1124, 0.4602], ["O", 0.5693, 0.5606, 0.3484], ["Ti", 0.7313, 0.4412, 0.6605], ["Zn", 0.6197, 0.0852, 0.0256], ["O", 0.7713, 0.6347, 0.1777], ["O", 0.3331, 0.1857, 0.3233], ["O", 0.0686, 0.4668, 0.7441], ["O", 0.309, 0.4883, 0.7061], ["O", 0.6363, 0.2582, 0.0647], ["Ti", 0.8214, 0.197, 0.8482], ["O", 0.5467, 0.4595, 0.6124], ["O", 0.3, 0.0285, 0.0857], ["O", 0.4082, 0.8751, 0.888], ["O", 0.7265, 0.3877, 0.2609], ["O", 0.7009, 0.0659, 0.3489], ["Ti", 0.697, 0.7821, 0.1098], ["Zn", 0.2041, 0.6173, 0.1295], ["Zn", 0.7509, 0.999, 0.6745], ["O", 0.0008, 0.1778, 0.9081], ["Zn", 0.8283, 0.8674, 0.3997], ["O", 0.9211, 0.4425, 0.1306], ["O", 0.1711, 0.7321, 0.7815], ["O", 0.4391, 0.8519, 0.6448], ["O", 0.7683, 0.8804, 0.5594], ["Zn", 0.924, 0.4526, 0.8362], ["O", 0.6188, 0.4832, 0.0354], ["Zn", 0.3182, 0.205, 0.5011], ["Ti", 0.5227, 0.6076, 0.0099], ["Zn", 0.0861, 0.2677, 0.4486], ["O", 0.149, 0.9466, 0.2691], ["O", 0.149, 0.3826, 0.3246], ["O", 0.9885, 0.7237, 0.6104], ["O", 0.476, 0.1117, 0.9188], ["O", 0.6255, 0.9319, 0.1106], ["Zn", 0.2995, 0.8787, 0.1721], ["Ti", 0.2407, 0.4766, 0.413], ["O", 0.8145, 0.3399, 0.942], ["Zn", 0.7455, 0.641, 0.8508], ["O", 0.4586, 0.3812, 0.8716], ["Ti", 0.5825, 0.1336, 0.4816], ["O", 0.5158, 0.0931, 0.2031], ["O", 0.032, 0.938, 0.8537], ["O", 0.5264, 0.686, 0.152], ["O", 0.247, 0.8798, 0.4807], ["Zn", 0.8526, 0.4089, 0.3774], ["O", 0.6567, 0.7277, 0.7122], ["O", 0.8841, 0.0946, 0.7273], ["O", 0.9585, 0.5373, 0.3594], ["Ti", 0.1772, 0.3536, 0.72], ["Ti", 0.9967, 0.6597, 0.4496], ["O", 0.3788, 0.3092, 0.1135], ["O", 0.4277, 0.8474, 0.2876], ["Ti", 0.4568, 0.235, 0.2372], ["O", 0.2157, 0.3452, 0.5439], ["O", 0.3959, 0.4249, 0.4228], ["O", 0.2325, 0.0696, 0.8224], ["O", 0.0889, 0.1971, 0.1482], ["O", 0.5156, 0.9831, 0.441], ["Ti", 0.909, 0.6057, 0.0978], ["Ti", 0.0433, 0.8254, 0.7348], ["Zn", 0.1696, 0.6003, 0.6729], ["Ti", 0.3052, 0.396, 0.997], ["Ti", 0.8563, 0.1022, 0.3288], ["Ti", 0.1058, 0.9668, 0.4649], ["O", 0.0831, 0.9574, 0.6377], ["O", 0.46, 0.1653, 0.5936], ["O", 0.0351, 0.7, 0.1559], ["Zn", 0.8732, 0.9116, 0.9253], ["Ti", 0.5307, 0.8249, 0.7709], ["O", 0.8021, 0.0741, 0.9638], ["O", 0.8704, 0.8063, 0.7786], ["Ti", 0.9738, 0.1219, 0.0599], ["O", 0.7264, 0.4234, 0.4961], ["O", 0.2335, 0.3204, 0.868], ["O", 0.0279, 0.9732, 0.0708], ["O", 0.2536, 0.7625, 0.063], ["O", 0.6126, 0.9664, 0.7704], ["Ti", 0.02, 0.8671, 0.1993], ["Zn", 0.5262, 0.1246, 0.7513], ["O", 0.9418, 0.0282, 0.4501], ["O", 0.8465, 0.8074, 0.0588], ["O", 0.8233, 0.5668, 0.6844], ["Zn", 0.0733, 0.3678, 0.1703], ["O", 0.9163, 0.2515, 0.4217], ["O", 0.8432, 0.3299, 0.7091], ["Zn", 0.884, 0.2038, 0.5882], ["Zn", 0.7226, 0.6336, 0.3405], ["O", 0.3686, 0.5493, 0.0096], ["O", 0.7056, 0.1463, 0.5753], ["O", 0.6389, 0.7286, 0.9598], ["O", 0.8587, 0.1938, 0.1757], ["O", 0.1526, 0.5894, 0.4996], ["O", 0.5567, 0.2685, 0.3813]]}, "structure_after_r2scan": {"lattice_angstrom": [[11.139, 0.058, -0.374], [0.058, 11.315, 0.07], [-0.374, 0.07, 11.315]], "sites_fractional": [["O", 0.6571, 0.2351, 0.8141], ["O", 0.4572, 0.6493, 0.8348], ["O", 0.3014, 0.5904, 0.2791], ["O", 0.6482, 0.4825, 0.8159], ["Ti", 0.4444, 0.669, 0.3026], ["Ti", 0.3521, 0.0264, 0.9336], ["Ti", 0.4607, 0.5053, 0.7559], ["Ti", 0.4055, 0.8603, 0.4812], ["O", 0.0699, 0.224, 0.6866], ["O", 0.8867, 0.59, 0.9332], ["O", 0.4333, 0.7048, 0.4586], ["Ti", 0.8033, 0.7368, 0.6333], ["Zn", 0.2175, 0.0967, 0.2124], ["O", 0.1655, 0.4546, 0.0524], ["Ti", 0.6157, 0.3483, 0.9293], ["Zn", 0.3083, 0.743, 0.8899], ["Ti", 0.5733, 0.9466, 0.2742], ["O", 0.9018, 0.9968, 0.2179], ["O", 0.8047, 0.675, 0.4703], ["Ti", 0.0705, 0.097, 0.8017], ["O", 0.9703, 0.7838, 0.3409], ["Ti", 0.7722, 0.3503, 0.1386], ["O", 0.6854, 0.8255, 0.2929], ["Ti", 0.5499, 0.4252, 0.4564], ["O", 0.1677, 0.1215, 0.4548], ["O", 0.5639, 0.5544, 0.3607], ["Ti", 0.7248, 0.4359, 0.6752], ["Zn", 0.6223, 0.0916, 0.0372], ["O", 0.7816, 0.6423, 0.1801], ["O", 0.3346, 0.1807, 0.3171], ["O", 0.0699, 0.4813, 0.717], ["O", 0.309, 0.4917, 0.6978], ["O", 0.624, 0.2667, 0.0768], ["Ti", 0.8268, 0.2053, 0.8678], ["O", 0.5433, 0.4637, 0.6171], ["O", 0.3021, 0.0237, 0.0827], ["O", 0.4134, 0.8839, 0.8802], ["O", 0.7288, 0.4169, 0.2699], ["O", 0.7027, 0.06, 0.3492], ["Ti", 0.6984, 0.7865, 0.1148], ["Zn", 0.2098, 0.6101, 0.1139], ["Zn", 0.7556, 0.9989, 0.6767], ["O", 0.9981, 0.1744, 0.9279], ["Zn", 0.8215, 0.8595, 0.4066], ["O", 0.9216, 0.448, 0.1363], ["O", 0.182, 0.7365, 0.7639], ["O", 0.444, 0.8548, 0.6407], ["O", 0.7632, 0.8783, 0.5636], ["Zn", 0.9379, 0.488, 0.8118], ["O", 0.6313, 0.4855, 0.0404], ["Zn", 0.3242, 0.2233, 0.4901], ["Ti", 0.5251, 0.6044, 0.0192], ["Zn", 0.0838, 0.2743, 0.4312], ["O", 0.1508, 0.9263, 0.254], ["O", 0.1427, 0.3898, 0.3142], ["O", 0.9884, 0.7337, 0.5959], ["O", 0.4813, 0.1175, 0.9175], ["O", 0.6173, 0.9318, 0.1095], ["Zn", 0.2925, 0.8699, 0.1586], ["Ti", 0.2371, 0.484, 0.4019], ["O", 0.8007, 0.3363, 0.9629], ["Zn", 0.7309, 0.6365, 0.8592], ["O", 0.4562, 0.387, 0.8732], ["Ti", 0.586, 0.132, 0.4791], ["O", 0.516, 0.0936, 0.2006], ["O", 0.0487, 0.9373, 0.8465], ["O", 0.535, 0.6817, 0.1605], ["O", 0.2468, 0.8818, 0.4742], ["Zn", 0.8419, 0.3858, 0.4035], ["O", 0.6626, 0.7337, 0.7235], ["O", 0.8819, 0.0961, 0.7457], ["O", 0.9415, 0.5176, 0.3853], ["Ti", 0.1703, 0.3581, 0.7055], ["Ti", 0.9808, 0.6548, 0.445], ["O", 0.367, 0.2964, 0.1047], ["O", 0.4282, 0.8456, 0.2821], ["Ti", 0.4548, 0.2321, 0.2341], ["O", 0.2068, 0.3473, 0.5401], ["O", 0.3864, 0.409, 0.4277], ["O", 0.2326, 0.0837, 0.8319], ["O", 0.0752, 0.1857, 0.1631], ["O", 0.5168, 0.9826, 0.4371], ["Ti", 0.9113, 0.6058, 0.0954], ["Ti", 0.0534, 0.833, 0.7212], ["Zn", 0.1793, 0.6085, 0.6549], ["Ti", 0.3028, 0.394, 0.9895], ["Ti", 0.8549, 0.103, 0.3331], ["Ti", 0.1119, 0.9796, 0.4777], ["O", 0.0909, 0.9696, 0.6367], ["O", 0.4686, 0.1691, 0.5866], ["O", 0.0468, 0.6926, 0.1432], ["Zn", 0.9088, 0.8814, 0.9266], ["Ti", 0.5362, 0.8336, 0.7739], ["O", 0.7963, 0.09, 0.9839], ["O", 0.8902, 0.8004, 0.7729], ["Ti", 0.9513, 0.1002, 0.0863], ["O", 0.7174, 0.3975, 0.5145], ["O", 0.2301, 0.3267, 0.8554], ["O", 0.0242, 0.9606, 0.0567], ["O", 0.2678, 0.7508, 0.0484], ["O", 0.6175, 0.9715, 0.7702], ["Ti", 0.0154, 0.8576, 0.1927], ["Zn", 0.5291, 0.1285, 0.7515], ["O", 0.9438, 0.0002, 0.437], ["O", 0.8495, 0.8108, 0.0641], ["O", 0.8173, 0.5636, 0.682], ["Zn", 0.074, 0.357, 0.1523], ["O", 0.9167, 0.235, 0.4402], ["O", 0.8507, 0.337, 0.7354], ["Zn", 0.8933, 0.213, 0.6126], ["Zn", 0.7324, 0.5919, 0.3308], ["O", 0.3751, 0.5389, 0.021], ["O", 0.7149, 0.1435, 0.5736], ["O", 0.6353, 0.7291, 0.9676], ["O", 0.8478, 0.2133, 0.197], ["O", 0.1518, 0.5969, 0.4838], ["O", 0.5587, 0.2685, 0.3777]]}, "run_times": ["r²SCAN and HSE06 on the channel's crystal in our DFT code (8 atoms): 40 s on 16 vCPUs (AMD EPYC).", "melt, quench and vibrations of the glass with PET-MAD, 6 runs (117 atoms): 964 to 1,126 s each on 4 vCPUs (Intel Xeon).", "r²SCAN relaxation of the glass in our DFT code, 6 runs (117 atoms): 205 to 996 s each on 16 vCPUs (AMD EPYC, Intel Xeon).", "levels of the glass in our DFT code, once with HSE06 and twice with dielectric-dependent PBE0, 6 runs (117 atoms): 366 to 647 s each on 16 vCPUs (AMD EPYC, Intel Xeon).", "melt and quench of the insulator on the channel with PET-MAD, 10 runs (234 atoms): 597 to 1,031 s each on 16 vCPUs (AMD EPYC, Intel Xeon).", "r²SCAN relaxation of the stack in our DFT code, 10 runs (234 atoms): 188 to 335 s each on 16 vCPUs (AMD EPYC)."]}